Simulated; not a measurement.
{"formula": "Ba6PtS5", "space_group": "C2/m", "property": "Seebeck coefficient against doping and temperature", "of": {"carriers": "electrons"}, "method": {"name": "Boltzmann equation at a constant relaxation time, on r²SCAN's bands with spin–orbit coupling and without rVV10", "program": "The DFT code and BoltzTraP2 26.3.1", "known_error": "In our only tests with gaps over 1 eV in r²SCAN, on three oxides and TiCoSb, whose gaps reach 2.2 eV, it fell short of all 14 measured coefficients, typically by a third."}, "notes": ["BoltzTraP2 interpolated the bands from 183 k-points that symmetry leaves distinct, and misses further points near the edges by about 2 meV.", "Each mass is that of one parabolic band with as many electrons and the same conductivity or Seebeck coefficient.", "The values without an axis are for grains of all orientations side by side. In so low a symmetry the axes are the conductivity's principal ones, which are found anew at each doping and temperature.", "While one sign of carrier conducts, the coefficient depends on how the relaxation time changes with energy, and not on its length. The second set of values has scattering in proportion to the density of states, which in doped crystals missed measurements by more, nearly always falling short, and sometimes had the wrong sign.", "The highest power factor is sought among the dopings of 10¹⁷ to 10²¹ per cm³ that give the coefficient the carriers' own sign, and leave the Fermi level within 0.5 eV of the gap.", "Doping only moves the Fermi level in the static crystal's bands, which is crude at 10²¹ per cm³. Phonon drag and polarons are left out, and whether the crystal can be so doped or so heated isn't calculated.", "The remaining notes are on the crystal's structure and ground state.", "The gap in r²SCAN+rVV10 is typically 20 to 30% too narrow, by our tests.", "With spin–orbit coupling a gap in r²SCAN+rVV10 is usually too narrow, so it needn't be nearer the real one than the gap without."], "values": {"net_doping_per_cm3": [1e+18, 1e+19, 1e+20, 1e+21], "seebeck_coefficient_microvolt_per_K": {"300 K": [-697, -499, -303, -115], "600 K": [-743, -545, -346, -142], "900 K": [-766, -567, -368, -166]}, "seebeck_coefficient_with_scattering_by_density_of_states_microvolt_per_K": {"300 K": [-619, -421, -232, -97], "600 K": [-737, -539, -343, -163], "900 K": [-779, -581, -383, -189]}, "seebeck_coefficient_by_axis_microvolt_per_K": {"best conducting": {"300 K": [-683, -484, -289, -102], "600 K": [-734, -536, -338, -136], "900 K": [-761, -562, -364, -162]}, "second": {"300 K": [-715, -517, -320, -127], "600 K": [-751, -553, -354, -148], "900 K": [-769, -571, -372, -168]}, "third": {"300 K": [-700, -502, -306, -117], "600 K": [-745, -546, -348, -143], "900 K": [-768, -569, -370, -168]}}, "conductivity_over_relaxation_time_1e18_per_ohm_m_s": {"300 K": [0.01, 0.1, 0.98, 7.8], "600 K": [0.0065, 0.065, 0.63, 5.4], "900 K": [0.0049, 0.049, 0.48, 4.2]}, "conductivity_over_relaxation_time_by_axis_1e18_per_ohm_m_s": {"best conducting": {"300 K": [0.013, 0.13, 1.2, 8.9], "600 K": [0.0074, 0.074, 0.72, 6.0], "900 K": [0.0054, 0.054, 0.54, 4.6]}, "second": {"300 K": [0.0093, 0.093, 0.92, 8.1], "600 K": [0.0066, 0.066, 0.65, 5.8], "900 K": [0.0052, 0.051, 0.51, 4.5]}, "third": {"300 K": [0.0083, 0.082, 0.8, 6.5], "600 K": [0.0054, 0.054, 0.53, 4.5], "900 K": [0.0041, 0.041, 0.41, 3.6]}}, "fermi_level_above_the_conduction_band_bottom_eV": {"300 K": [-0.15, -0.09, -0.02, 0.05], "600 K": [-0.35, -0.23, -0.11, 0.02], "900 K": [-0.57, -0.39, -0.21, -0.02]}, "conductivity_mass_in_electron_masses": {"300 K": [2.8, 2.8, 2.9, 3.6], "600 K": [4.4, 4.4, 4.4, 5.2], "900 K": [5.8, 5.8, 5.8, 6.6]}, "seebeck_mass_in_electron_masses": {"300 K": [4.9, 4.9, 4.9, 4.3], "600 K": [3.5, 3.5, 3.4, 2.8], "900 K": [2.7, 2.7, 2.7, 2.4]}, "highest_power_factor_over_relaxation_time_1e10_W_per_m_K2_s": {"300 K": 13, "600 K": 12, "900 K": 12}, "doping_at_that_power_factor_per_cm3": {"300 K": 4e+20, "600 K": 5e+20, "900 K": 7e+20}, "seebeck_coefficient_at_that_power_factor_microvolt_per_K": {"300 K": -180, "600 K": -198, "900 K": -197}, "gap_of_these_bands_eV": 2.64}, "structure": {"cell": {"a": 7.816, "b": 13.538, "c": 7.816, "beta": 109.48}, "sites": [["Ba", "4i", 0.2498, 0, 0.7499], ["Ba", "8j", 0.2502, 0.3334, 0.7505], ["Pt", "2a", 0, 0, 0], ["S", "2d", 0, 0.5, 0.5], ["S", "4g", 0, 0.3336, 0], ["S", "4h", 0, 0.1673, 0.5]], "relaxed_in": "r²SCAN+rVV10", "starting_structure": "a calculated one from the Alexandria database"}, "ground_state": {"method": "r²SCAN+rVV10", "program": "dft", "energy_above_hull_meV_per_atom": 32, "magnetic_order": "none"}, "notes_on_the_results": {"notes": ["The bands have a gap of 2.64 eV, against a gap of 2.90 eV without spin–orbit coupling.", "Within 0.3 eV of their bottom, the conduction bands have minima at a point near k = (0.43, 0, −0.63) (2 valleys), at the zone-boundary point k = (0, 1, 0.5) (one valley, 0.02 eV higher), at the zone-boundary point k = (0.5, 0.5, −0.5) (2 valleys, 0.20 eV higher) and at a point near k = (0.18, 0.98, −0.17) (2 valleys, 0.23 eV higher). Here k is in the reciprocal axes of the conventional cell. Valleys with a barrier of under 15 meV between them count as one."]}, "run_times": {"this_property": ["r²SCAN single point, 2 runs (12 atoms): 10 s (3×3×3 k-mesh) and 22 s (108 k-points) on 4 vCPUs (AMD EPYC).", "r²SCAN single point with band energies, 2 runs (12 atoms, 3×3×3 k-mesh): 10 s (bands at 61 k-points) and 13 s (bands at 82 k-points) on 16 vCPUs (AMD EPYC).", "r²SCAN single point with band energies, 2 runs (12 atoms, 3×3×3 k-mesh, bands at 15 k-points): 13 to 14 s each on 4 vCPUs (AMD EPYC).", "r²SCAN+SOC single point with band energies, 2 runs (12 atoms, 3×3×3 k-mesh): 51 s (bands at 181 k-points) and 69 s (bands at 38 k-points) on 16 vCPUs (Intel Xeon).", "BoltzTraP2, band interpolation and Boltzmann transport (12 atoms, 22 bands, 183 irreducible k-points): 5 s on 4 vCPUs (Intel Xeon).", "BoltzTraP2, band interpolation and search for valleys (12 atoms, 22 bands, 183 irreducible k-points): 2 s on 4 vCPUs (Intel Xeon).", "Together these used 43 vCPU-minutes."]}}